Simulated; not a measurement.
{"formula": "Sc4Pd2AuIn", "space_group": "R-3m", "property": "relaxed structure and formation energy", "method": {"name": "r²SCAN", "program": "our DFT code", "known_error": "On alloys and other crystals with few anions or none in our tests, it missed measured formation enthalpies by 0.05 eV per atom and volumes by 1.5% on average. Its competing phases and elements may have used any of our builds. Put on one zero, their energies agreed within 0.13 meV per atom in nine of ten, but about one magnetic run in fifty ended in another state."}, "notes": ["A learned potential took the relaxation's first steps, and DFT finished it. No distortion of lower symmetry was looked for, except any that an order of spins or orbitals brings, so the crystal may be unstable against one.", "The values with spin–orbit coupling rest on a further run, with no atom moved. All the others leave it out. In our tests on six compounds, our DFT code and VASP differed by 0.01 eV per atom on average in the coupling's effect on the formation energy.", "The hull is built from a list of measured and predicted phases of these elements, in the same method. Most of those were relaxed by a learned potential and then loosely by DFT, which in a few left the potential's cell as it was.", "In our tests the cohesive energies of 22 transition metals missed by 0.4 eV per atom on average, and a compound carries its elements' errors in proportion.", "The states at the Fermi level are averaged over about 0.1 eV.", "A label such as Sc1 counts that element's sites, in the structure's order.", "The formation energy is relative to hcp Sc (ferromagnetic in r²SCAN, unlike the real metal; the moments lower that metal by about 40 meV per Sc atom), fcc Pd (ferromagnetic in r²SCAN, unlike the real metal; the moments lower that metal by about 10 meV per Pd atom), fcc Au and tetragonal In.", "Our list of phases has no other structure of this formula, so none was compared."], "values": {"formation_energy_eV_per_atom": -0.788, "energy_above_hull_meV_per_atom": 37, "cohesive_energy_eV_per_atom": 4.55, "band_gap_eV": 0.0, "states_at_fermi_level_per_eV_per_atom": 0.64, "unenhanced_sommerfeld_coefficient_mJ_per_K2_per_mol_of_atoms": 1.52, "density_g_per_cm3": 7.54, "volume_Å3_per_atom": 19.39, "magnetic_order": "none", "formation_energy_with_spin_orbit_eV_per_atom": -0.799, "band_gap_with_spin_orbit_eV": 0.0, "states_at_fermi_level_with_spin_orbit_per_eV_per_atom": 0.63, "dimensions_of_bonding": 3, "is_polar": false, "nearest_neighbours_Å": {"Sc–Au": 2.82, "Sc–Pd": 2.83, "Sc–In": 2.97}, "neighbours": {"Sc1": "1 Au at 2.82 Å, 4 Pd (3 at 2.83 and 1 at 2.85 Å), 3 In at 2.97 Å and 6 Sc (3 at 3.36 and 3 at 3.53 Å)", "Sc2": "3 Au at 2.90 Å, 1 In at 3.03 Å, 4 Pd (3 at 3.04 and 1 at 3.07 Å) and 6 Sc (3 at 3.29 and 3 at 3.36 Å)", "Pd": "8 Sc at 2.83 to 3.07 Å and 3 In at 3.27 Å", "Au": "8 Sc (2 at 2.82 and 6 at 2.90 Å) [cube]", "In": "8 Sc (6 at 2.97 and 2 at 3.03 Å) and 6 Pd at 3.27 Å"}, "shortest_distances_of_other_pairs_Å": {"Pd–Au": 3.51}, "lowest_mixture_of_other_formulas": [{"formula": "ScPd", "space_group": "Pm-3m", "share_of_atoms": 0.375, "formation_energy_eV_per_atom": -0.908, "structure_is_from": "the Materials Project"}, {"formula": "Sc5Pd2In4", "space_group": "Pbam", "share_of_atoms": 0.344, "formation_energy_eV_per_atom": -0.746, "structure_is_by_analogy": true}, {"formula": "ScAu", "space_group": "Cmcm", "share_of_atoms": 0.188, "formation_energy_eV_per_atom": -0.86, "structure_is_by_analogy": true}, {"formula": "Sc2Au", "space_group": "Pnma", "share_of_atoms": 0.094, "formation_energy_eV_per_atom": -0.715, "structure_is_from": "the Materials Project"}], "energy_above_that_mixture_meV_per_atom": 37}, "structure": {"cell": {"a": 4.778, "c": 23.537}, "sites": [["Sc", "6c", 0, 0, 0.1199], ["Sc", "6c", 0, 0, 0.3714], ["Pd", "6c", 0, 0, 0.241], ["Au", "3a", 0, 0, 0], ["In", "3b", 0, 0, 0.5]], "relaxed_in": "r²SCAN", "before_relaxation": {"source": "a calculated one from the Alexandria database", "space_group": "R-3m", "cell": {"a": 4.803, "c": 23.612}, "sites": [["Sc", "6c", 0, 0, 0.1203], ["Sc", "6c", 0, 0, 0.3715], ["Pd", "6c", 0, 0, 0.2421], ["Au", "3a", 0, 0, 0], ["In", "3b", 0, 0, 0.5]]}}, "notes_on_the_results": {"notes": ["The ScAu in the mixture lies 5 meV per atom below a measured form, which is in space group Pm-3m (COD 1510291).", "No lower state came from starting with parallel or opposed spins."]}, "run_times": {"relaxation_and_ground_state": ["The learned potential PET-MAD, first guess at the structure, which DFT may not use (8 atoms): 25 s on 4 vCPUs (Intel Xeon).", "Our DFT code, r²SCAN single point, 10 runs: from 4 s (8 atoms, 242 k-points, light settings) to 19 s (8 atoms, 242 k-points, spin-polarised, light settings) on 4 vCPUs (AMD EPYC), summing to 1.9 min.", "Our DFT code, r²SCAN single point, 2 runs (16 atoms, 128 k-points, spin-polarised, light settings): 17 to 22 s each on 16 vCPUs (AMD EPYC).", "Our DFT code, r²SCAN relaxation (8 atoms, 256 k-points, 6 steps): 21 s on 4 vCPUs (AMD EPYC).", "Our DFT code, r²SCAN single point with band energies (8 atoms, 256 k-points, bands at 154 k-points): 21 s on 4 vCPUs (AMD EPYC).", "Our DFT code, r²SCAN single point with density of states (8 atoms, 108 k-points, 864-point k-mesh for the density of states): 14 s on 4 vCPUs (AMD EPYC).", "Our DFT code, r²SCAN+SOC single point with density of states (8 atoms, 108 k-points, 864-point k-mesh for the density of states): 19 s on 16 vCPUs (AMD EPYC).", "Together these used 28 vCPU-minutes."]}}